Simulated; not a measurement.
{"formula": "TiTa3N4", "space_group": "Pm-3m", "property": "vacancy", "of": {"defect": "Ta vacancy", "charge": 0}, "method": {"name": "r²SCAN supercell, relaxed in a fixed cell", "program": "dft", "known_error": "In 25 pure metals the vacancy's energy was 0.3 eV from the measured one on average and up to 1.1 eV off; no alloy or metallic compound was checked, and of magnetic compounds only two oxides, whose O vacancies were 0.3 and 0.9 eV too high."}, "notes": ["The values leave out spin–orbit coupling."], "structure": {"cell": {"a": 4.361}, "sites": [["Ti", "1a", 0, 0, 0], ["Ta", "3c", 0, 0.5, 0.5], ["N", "1b", 0.5, 0.5, 0.5], ["N", "3d", 0.5, 0, 0]], "relaxed_in": "r²SCAN", "starting_structure": "an ordered model of a disordered alloy, made by putting other elements into a structure from the Materials Project or the Crystallography Open Database and relaxing it with the learned potential PET-OMat"}, "values": {"formation_energy_with_its_atom_put_in_its_element_eV": null, "element_as": null, "change_of_net_moment_muB": null}, "ground_state": {"method": "r²SCAN", "program": "dft", "energy_above_hull_meV_per_atom": 265, "magnetic_order": "none"}, "notes_on_the_results": {"notes": ["Its energy isn't settled. The crystal itself has a lower form, into which the defect lets it relax. With the atom put back, the supercell of 72 atoms relaxes to 20 meV per atom under the crystal, or 1.45 eV in all. There N has moved furthest, by 0.23 Å, and to within 0.1 Å the space group is P-1. In a supercell of 72 atoms that repeats every 9.8 Å, the calculation gave −0.80 eV for the vacancy, against bcc Ta (space group Im-3m). The vacancy is set against the supercell relaxed without it, which lies 1.45 eV under the undistorted crystal. A lone vacancy's energy in this crystal may be very different, so nothing here counts as a value. A learned potential (PET-OMat) finds the crystal itself ready to distort, as DFT does, so DFT started from the undistorted crystal. Other minima weren't looked for, and one may be lower."]}, "run_times": {"this_property": ["The learned potential PET-OMat, relaxations of a supercell with a vacancy (71 atoms, 1 defect position): 20 s on 16 vCPUs (Intel Xeon).", "r²SCAN relaxation in a fixed cell, 2 runs (3×3×3 k-mesh): 60 s (72 atoms, 8 steps) and 2.3 min (71 atoms, 17 steps) on 16 vCPUs (AMD EPYC).", "r²SCAN single point, 4 runs: from 60 s (71 atoms, 3×3×3 k-mesh, spin-polarised) to 2.9 min (72 atoms, 6×6×6 k-mesh) on 16 vCPUs (AMD EPYC), summing to 8.1 min.", "r²SCAN single point, 2 runs (8 atoms): 26 s (243 k-points) and 55 s (1,944 k-points) on 4 vCPUs.", "Together these used 3.2 vCPU-hours.", "Its runs, timed or not, include those on the perfect crystal, but not any shared ones behind its element's energy."]}}